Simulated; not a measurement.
{"formula": "TiFeSi", "space_group": "Pnma", "property": "Bader charges", "method": {"name": "r²SCAN, with Bader's analysis of the density", "program": "our DFT code", "known_error": "In our tests on over 100 crystals, our DFT code's and VASP's mean charges of an element differed by 0.01 e in the median, and by about 0.3 e at most, in perchlorates, where our DFT code's match a calculation with all the electrons."}, "notes": ["A Bader charge is not an oxidation state: in a salt it's usually smaller, and in an alloy it also counts how the atoms share the space.", "Our own script averages the atoms' charges, and gives any maximum of the density on a bond between two like atoms of a non-metal or metalloid to those atoms.", "Electrons between the atoms, as in an electride, count as an atom's unless the density has a maximum there.", "The remaining notes are on the crystal's structure and ground state.", "r²SCAN can give a metal moments that are too large, or that the real one lacks, and can choose the wrong order."], "caution": "The crystal's structure or ground state is in some doubt; see the notes after the results.", "values": {"mean_charges_e": {"Ti": 1.35, "Fe": -0.23, "Si": -1.13}, "mean_basin_volumes_Å3": {"Ti": 10.1, "Fe": 13.0, "Si": 17.1}}, "structure": {"cell": {"a": 6.32, "b": 3.441, "c": 7.392}, "sites": [["Ti", "4c", -0.0392, 0.25, 0.1726], ["Fe", "4c", 0.3682, 0.25, 0.9389], ["Si", "4c", 0.243, 0.25, 0.6319]], "relaxed_in": "r²SCAN", "starting_structure": "a calculated one from the Alexandria database"}, "ground_state": {"method": "r²SCAN", "program": "our DFT code", "energy_above_hull_meV_per_atom": 0, "magnetic_order": "ferromagnetic"}, "notes_on_the_results": {"notes": ["The remaining notes are on the crystal's structure and ground state.", "The crystal's relaxation moved far from the starting structure."]}, "run_times": {"this_property": ["Our DFT code, r²SCAN single point with Bader charges (12 atoms, 540 k-points, spin-polarised): 58 s on 16 vCPUs (Intel Xeon)."]}}